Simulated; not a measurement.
{"formula": "SrSc2Pt3", "space_group": "P4/mmm", "property": "orbital make-up of the electronic states", "method": {"name": "r²SCAN, with Löwdin's projections of the states", "program": "our DFT code", "known_error": "In our tests on 61 crystals, our DFT code and VASP agreed within 0.05 eV on a centre and 1 point on a share nine times in ten, but another choice of orbitals often changes a share by 10 to 60% of itself, and typically moves a centre by 0.1 eV, or by 0.3 for an early metal's d and 0.7 for a metal's p."}, "notes": ["Our DFT code projects the states on free atoms' orbitals, made orthogonal by Löwdin's method, and our own script averages over energy, so counts and shares are approximate.", "A shell's centre is the mean energy of the middle 80% of its filled states, over all its element's atoms, and its marks are the means around their 10% and 90% points. Its count includes its share of the bonds, so a formally empty shell has one too.", "Energies are from the Fermi level, and states are counted down to −12 eV, or −17 for Sc 3d. A shell may have gaps between its marks, so its centre is a mean and needn't be a level. Weight in a distant band can pull a mark far out, and the centre too.", "Densities of states are of both spins, and are converged to about 5%, except beside narrow peaks and in dips. Those at the Fermi level are averaged over about 0.1 eV, so beside a steep edge they take in its tail.", "The rest of the states lies in shells that aren't named, such as most elements' outer s, or in no orbital, as between the atoms. Most metals' empty p shells aren't projected on, so their neighbours' counts and shares take in part of that weight.", "The empty d shell of Sr is projected on for the shares, and not for the counts.", "The d shells of Sr and Sc are wide enough to take in part of the neighbours' states, so their weight in the filled states and at the Fermi level can be too high.", "These states are calculated without spin–orbit coupling, which would split Pt 5d."], "values": {"filled_shells": {"Sc 3d": {"electrons_per_atom": 1.8, "centre_eV": -3.05, "lower_mark_eV": -5.0, "upper_mark_eV": -0.4}, "Pt 5d": {"electrons_per_atom": 9.1, "centre_eV": -3.42, "lower_mark_eV": -4.7, "upper_mark_eV": -2.0}}, "states_at_the_fermi_level_per_eV_per_atom": 0.53, "mean_states_per_eV_per_atom_in_ranges_from_the_fermi_level": {"−1.5 to 0 eV": 0.4, "−0.3 to 0 eV": 0.51, "0 to 0.3 eV": 0.59, "0 to 1.5 eV": 0.69}, "shares_at_the_fermi_level_percent": {"Sc 3d": 36, "Sr 4d": 17, "Pt 5d": 16, "the rest": 31}, "states_at_the_fermi_level_per_eV_per_atom_of_its_element": {"Sr 4d": 0.56, "Sc 3d": 0.57, "Pt 5d": 0.17}}, "structure": {"cell": {"a": 3.356, "c": 10.563}, "sites": [["Sr", "1a", 0, 0, 0], ["Sc", "2g", 0, 0, 0.3448], ["Pt", "1d", 0.5, 0.5, 0.5], ["Pt", "2h", 0.5, 0.5, 0.213]], "relaxed_in": "r²SCAN", "starting_structure": "a calculated one from the Alexandria database"}, "ground_state": {"method": "r²SCAN", "program": "our DFT code", "energy_above_hull_meV_per_atom": 26, "magnetic_order": "none"}, "notes_on_the_results": {"notes": ["Within 1.5 eV of the Fermi level the density of states, per eV and atom and averaged over about 0.1 eV, is highest (1.18) at +1.40 eV. Within 1.5 eV of the Fermi level it is lowest (0.20) at −0.85 eV."]}, "run_times": {"this_property": ["Our DFT code, r²SCAN single point with density of states, 2 runs (6 atoms, 484 k-points, 2,800-point k-mesh for the density of states): 37 to 40 s each on 4 vCPUs (AMD EPYC).", "Of these, the runs added for the analysis of the shells (methods run: r²SCAN) used 2.5 vCPU-minutes.", "Of these, the runs added for the analysis of the Fermi level (methods run: r²SCAN) used 2.7 vCPU-minutes.", "A calculation may also rest on runs that weren't added for it."]}}